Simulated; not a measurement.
{"what": "Decomposition of [CH3][N]1[SiH]2[N]([CH3])[C]12[CH3] in the gas", "formula": "SiC4H10N2", "about": "The first step by which one uncharged molecule falls into two, in the gas, which competes with atomic layer deposition. Routes of several steps, chains of radicals, reactions between molecules and those on surfaces weren't searched, and any of them can be far faster. The molecule is a precursor, a co-reactant or a possible by-product of a cycle that deposits a conductor, and may never have been made. Formulas show which atoms are joined, and no multiple bonds.", "method": {"program": "The DFT code, in Gaussian basis sets, with all electrons and scalar relativity (X2C), but for the values that are marked as in plane waves.", "search": "The learned potential OrbMol-v2 searched each species' shapes, conformers and spins. It also ranked the breaking of every bond outside a ring, and the usual eliminations, in which an atom or group moves through a ring of up to six to another that then leaves. It sought the saddles of up to six with low products. DFT followed the loss of each ligand from a metal, and what the potential found likeliest of the rest. Retro-ene steps, those that break two bonds of a ring, and most within one alkyl group weren't searched.", "structures": "The lowest few forms of each low spin, and the saddles, were relaxed in PBE0-D3(BJ), which also gave the harmonic vibrations. That used x2c-TZVPPall on C and H, and the energies' basis on other atoms.", "energies": "Single points on those structures, each with a search for lower electronic states, in x2c-TZVPPall (quadruple zeta from K on) with added diffuse functions, and with no counterpoise correction. Open shells are unrestricted, and so is a singlet where that lowers it. Each species has the spin that is lowest in ωB97M-V, which is the main method, and a saddle has the molecule's. ωB97M(2) is a double hybrid, which can fail badly for a partly filled d shell.", "CCSD(T)": "On restricted Hartree–Fock orbitals, in x2c-TZVPPall, plus MP2's change on going to x2c-QZVPPall with added diffuse functions. Hf to Hg instead have cc-pwCVTZ-PP and cc-pwCVQZ-PP, with core potentials. The valence is correlated, with any shells just under it. It isn't extrapolated to a complete basis.", "plane_waves": "Four functionals that are used on metals' surfaces are shown for comparison, and enter no rate. They are PAW single points on the same structures and spins, with 10 Å or more between periodic images, and cutoffs centred on 510 or 570 eV. RPBE has no dispersion, and optB88-vdW is close kin to rev-vdW-DF2, so their agreement shows little.", "thermal_terms": "An ideal gas of rigid rotors with unscaled harmonic vibrations, in one conformer. The entropy of modes under about 100 cm⁻¹ is damped by Grimme's formula. All the methods share these terms, and the spin–orbit shift.", "charges_and_bond_orders": "Intrinsic charges come from the DFT code's own form of intrinsic atomic orbitals, and bond orders are Wiberg–Mayer indices in similar orbitals.", "rates": "A channel with a saddle has transition-state theory's rate, with no tunnelling. One without is a rough ceiling, as no path was calculated: the equilibrium constant, times the rate at which its products would rejoin at every collision of hard spheres 5 Å across. That ceiling and kT/h cap every channel. A barrier to rejoining, a change of spin or the need to line up can make the real rate lower by powers of ten. Each is then slowed to 100 Pa of N2 by Lindemann and Hinshelwood's formula, with strong collisions and harmonic states. They're forward rates alone, and an error of 10 kJ/mol changes one 8-fold at 300 °C. The shared entropies' error can be tenfold too, and isn't in the spread."}, "check_against_measurements": "On 36 measured main-group bond enthalpies (nearly all to H, halogens or alkyls, and none of them to Ga or In), ωB97M-V is off by a mean of 10 kJ/mol (3.1%), and passes the marks that were set beforehand. Against 5 measured rates of silanes' and aluminium alkyls' eliminations at high pressure, the rates were off by a mean factor of 18.1 in ωB97M-V, 19.8 in PBE0-D3(BJ) and 86.0 in r²SCAN-D4. As free-energy barriers, in ωB97M-V, 8 differences between them of over 0.2 eV (0.68 on average) were 29% off, and 100% had the right sign. So ωB97M-V missed our pass mark (tenfold, with differences under 50% off and 85% right in sign). No transition metal's rate was checked, nor the slowing at low pressure.", "searched": {"starts_of_the_molecule": 16, "channels_ranked_by_the_learned_potential": 5, "saddles_sought": 0, "saddles_that_it_found": 0}, "doubts": ["A molecule with a ring or a multiple bond often falls apart fastest by a shift of hydrogen, a retro-ene step or its ring's opening, which the total lacks."], "channels": [{"reaction": "[CH3][N]1[SiH]2[N]([CH3])[C]12[CH3] → [CH3][N]1[SiH]2[N][C]12[CH3] + CH3", "how": "a covalent bond breaks", "products_less_the_molecule": {"enthalpy_at_298_K_kJ_per_mol": {"ωB97M-V": 285.1, "PBE0-D3(BJ)": 273.2, "r²SCAN-D4": 245.2, "ωB97M(2)": 282.8, "CCSD(T)": 272.7}, "agreement": "They agree on its sign, and span 40 kJ/mol, or 14% of ωB97M-V's.", "the_same_in_plane_waves": {"rev-vdW-DF2": 279.3, "r²SCAN+rVV10": 244.6, "optB88-vdW": 272.8, "RPBE": 238.5}, "PBE0-D3(BJ)_entropy_at_298_K_and_1_bar_J_per_mol_K": 154}, "ceiling_on_the_forward_rate_at_300_°C": {"log10_per_s_in_100_Pa_of_N2": {"ωB97M-V": -7.6, "PBE0-D3(BJ)": -6.5, "r²SCAN-D4": -4.0, "ωB97M(2)": -7.4, "CCSD(T)": -6.5}, "in_ωB97M-V": {"at_high_pressure": {"log10_per_s": -7.6, "Arrhenius_energy_kJ_per_mol": 289, "log10_of_the_prefactor_per_s": 18.7}, "log10_of_the_share_of_10_Pa_of_this_reactant_that_this_step_alone_would_split_at_equilibrium": -6.8}}}, {"reaction": "[CH3][N]1[SiH]2[N]([CH3])[C]12[CH3] → [CH3][N]1[Si]2[N]([CH3])[C]12[CH3] + H", "how": "a covalent bond breaks", "products_less_the_molecule": {"enthalpy_at_298_K_kJ_per_mol": {"ωB97M-V": 307.1, "PBE0-D3(BJ)": 287.5, "r²SCAN-D4": 288.8, "ωB97M(2)": 307.5, "CCSD(T)": 304.9}, "agreement": "They agree on its sign, and span 20 kJ/mol, or 7% of ωB97M-V's.", "the_same_in_plane_waves": {"rev-vdW-DF2": 298.7, "r²SCAN+rVV10": 288.3, "optB88-vdW": 297.9, "RPBE": 277.7}, "PBE0-D3(BJ)_entropy_at_298_K_and_1_bar_J_per_mol_K": 106}, "ceiling_on_the_forward_rate_at_300_°C": {"log10_per_s_in_100_Pa_of_N2": {"ωB97M-V": -11.7, "PBE0-D3(BJ)": -9.9, "r²SCAN-D4": -10.0, "ωB97M(2)": -11.7, "CCSD(T)": -11.5}, "in_ωB97M-V": {"at_high_pressure": {"log10_per_s": -11.7, "Arrhenius_energy_kJ_per_mol": 309, "log10_of_the_prefactor_per_s": 16.5}, "log10_of_the_share_of_10_Pa_of_this_reactant_that_this_step_alone_would_split_at_equilibrium": -9.1}}}], "these_channels_together": {"conditions": "10 Pa of the vapour in 100 Pa of N2. In ωB97M-V at 300 °C the fastest is [CH3][N]1[SiH]2[N]([CH3])[C]12[CH3] → [CH3][N]1[SiH]2[N][C]12[CH3] + CH3, which has only a ceiling. It's for single molecules, with no oligomer counted.", "fastest_of_them_at_300_°C": "the same in every method", "log10_of_the_ceiling_on_the_forward_rate_per_s": {"100 °C": {"ωB97M-V": -21.7, "PBE0-D3(BJ)": -20.0, "r²SCAN-D4": -16.1, "ωB97M(2)": -21.3, "CCSD(T)": -19.9}, "200 °C": {"ωB97M-V": -13.1, "PBE0-D3(BJ)": -11.8, "r²SCAN-D4": -8.7, "ωB97M(2)": -12.9, "CCSD(T)": -11.8}, "300 °C": {"ωB97M-V": -7.6, "PBE0-D3(BJ)": -6.5, "r²SCAN-D4": -4.0, "ωB97M(2)": -7.4, "CCSD(T)": -6.5}, "400 °C": {"ωB97M-V": -3.7, "PBE0-D3(BJ)": -2.8, "r²SCAN-D4": -0.6, "ωB97M(2)": -3.5, "CCSD(T)": -2.7}}, "spread_across_methods_in_powers_of_ten": {"100 °C": 5.6, "200 °C": 4.4, "300 °C": 3.6, "400 °C": 3.1}, "°C_at_which_the_ceiling_on_the_forward_rate_reaches_0.01_per_s": {"ωB97M-V": 455, "PBE0-D3(BJ)": 425, "r²SCAN-D4": 355, "ωB97M(2)": 450, "CCSD(T)": 425}, "°C_at_which_[CH3][N]1[SiH]2[N]([CH3])[C]12[CH3] → [CH3][N]1[SiH]2[N][C]12[CH3] + CH3_alone_would_split_1%_of_10_Pa_of_its_reactant_at_equilibrium": {"ωB97M-V": 625, "PBE0-D3(BJ)": 585, "r²SCAN-D4": 500, "ωB97M(2)": 615, "CCSD(T)": 585}}, "species": [{"species": "[CH3][N]1[SiH]2[N]([CH3])[C]12[CH3]", "spin_in_ωB97M-V": "singlet", "in_PBE0-D3(BJ)": {"bond_lengths_Å": {"C–H": [1.09], "C–N": [1.32, 1.43], "Si–N": [1.89], "Si–H": [1.53], "Si–C": [2.34], "C–C": [1.48]}, "dipole_moment_D": 4.51, "highest_filled_level_eV": -5.23, "orbital_gap_eV": 4.81, "zero_point_energy_kJ_per_mol": 365.8, "entropy_at_298_K_J_per_mol_K": 404, "atoms_Å": "C 0.000 0.000 0.000; H -0.935 0.397 -0.407; H 0.819 0.311 -0.657; H -0.061 -1.087 -0.039; N 0.196 0.405 1.360; Si 0.983 -0.252 2.942; H -0.312 -0.772 3.565; N 0.559 1.578 3.091; C 0.818 2.683 3.964; H -0.042 3.356 4.028; H 1.010 2.302 4.967; H 1.691 3.270 3.659; C 0.218 1.650 1.813; C 0.012 2.886 1.018; H -0.692 2.713 0.205; H -0.363 3.694 1.646; H 0.959 3.213 0.578"}}, {"species": "CH3", "spin_in_ωB97M-V": "doublet", "in_PBE0-D3(BJ)": {"bond_lengths_Å": {"C–H": [1.08]}, "atoms_Å": "C 0.000 0.000 0.000; H 0.208 0.568 0.894; H -0.318 -1.029 0.076; H 0.110 0.460 -0.970"}}, {"species": "[CH3][N]1[SiH]2[N][C]12[CH3]", "spin_in_ωB97M-V": "doublet", "in_PBE0-D3(BJ)": {"bond_lengths_Å": {"C–H": [1.09, 1.1], "C–N": [1.31, 1.39, 1.43], "Si–N": [1.76, 1.77], "Si–H": [1.5], "Si–C": [2.12], "C–C": [1.49]}, "atoms_Å": "C 0.000 0.000 0.000; H 0.089 0.148 -1.082; H 0.576 0.783 0.493; H -1.048 0.141 0.278; N 0.476 -1.282 0.429; Si 1.887 -2.253 0.859; H 2.360 -2.085 2.271; N 0.704 -3.505 0.503; C -0.105 -2.526 0.199; C -1.494 -2.666 -0.310; H -1.589 -2.195 -1.292; H -2.200 -2.170 0.360; H -1.743 -3.721 -0.387"}}, {"species": "[CH3][N]1[Si]2[N]([CH3])[C]12[CH3]", "spin_in_ωB97M-V": "doublet", "in_PBE0-D3(BJ)": {"bond_lengths_Å": {"C–H": [1.09, 1.1], "C–N": [1.34, 1.43], "Si–N": [1.85], "Si–C": [2.34], "C–C": [1.48]}, "atoms_Å": "C 0.000 0.000 0.000; H -0.286 0.808 -0.681; H -0.638 0.057 0.888; H 1.025 0.184 0.320; N -0.062 -1.284 -0.627; Si 1.045 -2.691 -1.095; N -0.695 -3.043 -1.615; C -1.461 -4.047 -2.287; H -2.273 -4.433 -1.661; H -1.895 -3.682 -3.223; H -0.807 -4.885 -2.529; C -1.145 -1.875 -1.144; C -2.520 -1.335 -1.231; H -3.257 -2.136 -1.150; H -2.702 -0.610 -0.438; H -2.685 -0.831 -2.190"}}, {"species": "H", "spin_in_ωB97M-V": "doublet"}], "relaxed_again_in_plane_waves": {"method": "From the same search, relaxed in rev-vdW-DF2 with the spin held, and with vibrations by finite differences. Its entropy is harmonic, at 1 bar, with softer modes raised to 50 cm⁻¹.", "species": [{"species": "[CH3][N]1[SiH]2[N]([CH3])[C]12[CH3]", "in_rev-vdW-DF2": {"spin": "singlet", "entropy_at_298_K_J_per_mol_K": 414, "wavenumbers_cm⁻¹_(imaginary_as_negative)": "26 55 73 136 144 145 222 253 315 491 553 570 594 636 750 798 941 1003 1073 1085 1105 1132 1150 1253 1351 1390 1407 1419 1428 1442 1444 1450 1450 1519 1525 1915 2902 2905 2932 2953 2955 3005 3019 3020 3043"}}]}, "run_times": ["search over shapes, conformers and spins, with the learned potential OrbMol-v2, 4 runs (4 to 17 atoms): 16 to 39 s each on 4 vCPUs (AMD EPYC, Intel Xeon).", "rev-vdW-DF2 relaxations and vibrations in plane waves, in the DFT code (17 atoms): 1,237 s on 8 vCPUs (Intel Xeon).", "single points in four functionals in plane waves, in the DFT code, 6 runs (1 to 17 atoms): 67 to 193 s each on 8 vCPUs (AMD EPYC, Intel Xeon).", "PBE0-D3(BJ) relaxations and vibrations, in the DFT code, 2 runs (16 to 17 atoms): 73 to 92 s each on 8 vCPUs (Intel Xeon).", "single points in four functionals, with PBE0's charges and bond orders, in the DFT code, 2 runs (16 to 17 atoms): 49 to 65 s each on 8 vCPUs (Intel Xeon).", "survey of the ways to fall apart, with the learned potential OrbMol-v2 (17 atoms): 33 s on 4 vCPUs (AMD EPYC).", "CCSD(T) in a triple-zeta basis, and MP2 in a quadruple-zeta one, in the DFT code, 3 runs (13 to 17 atoms): 109 to 562 s each on 16 vCPUs (AMD EPYC, Intel Xeon).", "PBE0-D3(BJ) relaxations and vibrations, in the DFT code, 3 runs (1 to 13 atoms): 3 to 179 s each on 4 vCPUs (AMD EPYC, Intel Xeon).", "single points in four functionals, with PBE0's charges and bond orders, in the DFT code, 3 runs (1 to 13 atoms): 4 to 52 s each on 4 vCPUs (AMD EPYC, Intel Xeon).", "CCSD(T) in a triple-zeta basis, and MP2 in a quadruple-zeta one, in the DFT code, 2 runs (1 to 4 atoms): 2 to 4 s each on 4 vCPUs (AMD EPYC)."]}